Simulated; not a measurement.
{"material": "P6₃/mmc Ta₂GaC(0001) on P6₃/mcm Ti₅Si₃(10-10)", "family": "joints between two conductors", "design": {"substrate": "Ti5Si3", "film": "Ta2GaC", "fit": 1}, "method": "One abrupt interface between two stoichiometric slabs in vacuum, at 0 K, with the film strained to the substrate. Indices are on the axes of each space group's standard setting. Each crystal was relaxed beforehand in r²SCAN+rVV10 in VASP. The learned potential PET-MAD ranked its faces and endings, and with D3 chose the arrangement, and but for magnetic metals and some other magnets set the film's thinning and inner displacements and each slab's far face, which DFT holds as they are. r²SCAN+rVV10 in our DFT code (PAW, 480 eV, dipole correction) relaxed up to 6 Å on each side of the interface, and the same atoms of each slab alone, for up to three pairs of endings. The values are those of the pair with the highest work of separation less the cost of its two cuts, which is the potential's less what the bare slabs gain in DFT.", "check_against_measurements": {"summary": "The works were compared with published values for 30 pairs. The 6 pairs of solid elements, whose values rest on estimated surface energies, were 0.27 J/m² off (root mean square), but the 24 of a metal on a carbide, nitride or boride, mostly measured as liquid drops and then raised by 28% (the median by which the solid metals' calculated surface energies exceed their liquids' measured surface tensions), were 1.3 J/m² too high on average, and their differences hardly beat predicting none (1.15 against 1.26 J/m²). The work functions of 41 faces, nearly all of elements, were 0.31 eV off, and 0.11 eV too low on average. Works between other compounds, and the distance, are unchecked. About a fifth of the library was added after this comparison: most of its magnets, ordered alloys and semimetals, every crystal of over 24 atoms, and those with Pr, Nd or a noble gas.", "properties": {"work of separation": {"bar": "missed, with an error in a change of 1.18 J/m², against a bar of 0.45 and 1.44 for predicting no change", "least_change_taken_as_resolved": "1.45 J/m²"}, "contact potential": {"bar": "missed, with an error in a change of 0.41 eV, against a bar of 0.30 and 0.82 for predicting no change", "least_change_taken_as_resolved": "0.45 eV"}}}, "warnings": ["Nothing tests how far the two crystals would react in time, or whether this interface could be grown. Other faces, endings or oxygen contents can give very different values."], "substrate": {"formula": "Ti5Si3", "space_group": "P6_3/mcm", "lattice_lengths_A": [7.44, 7.44, 5.104], "face": "(10-10)", "cells_in_the_ending": 1, "outer_planes_before_relaxing": "Si₂, Ti₂ at 0.4 Å, Ti₂ at 0.9 Å, Ti₂Si₂ at 2.5 Å", "on_the_relaxed_bare_face": "each element's outermost atom lies at a depth of 0.0 Å for Si and 0.4 Å for Ti", "bare_work_function_eV": 4.66}, "film": {"formula": "Ta2GaC", "space_group": "P6_3/mmc", "lattice_lengths_A": [3.097, 3.097, 13.534], "face": "(0001)", "cells_in_the_ending": 1, "outer_planes_before_relaxing": "Ta, C at 1.2 Å, Ta at 2.5 Å", "on_the_relaxed_bare_face": "each element's outermost atom lies at a depth of 0.0 Å for Ta, 1.3 Å for C and 4.8 Å for Ga", "note": "The lattice lengths are the unstrained crystal's, and the bare levels the strained film's.", "bare_work_function_eV": 5.22}, "fit": "10 cells of Ta₂GaC(0001) on 2 of Ti₅Si₃(10-10), with [1-100] along [0001], in 75.9 Å² and 144 atoms; the film is strained by −3.9% and −4.9% in the plane and +3.6% along its normal", "values": {"work_of_separation_J_per_m2": 5.01, "shortest_distance_across_A": 2.57, "contact_potential_eV": 0.56}, "standard_errors": {"work_of_separation_J_per_m2": 0.06, "contact_potential_eV": 0.51, "shortest_distance_across_A": 0.03}, "definitions": {"work_of_separation_J_per_m2": "The energy to part the interface into two relaxed slabs, with the film still strained.", "shortest_distance_across_A": "The shortest distance between an atom of the substrate and one of the film.", "contact_potential_eV": "The film's work function less the substrate's, on the bare faces that join.", "standard_errors": "Rough allowances for tied endings, a field in a slab, charge in r²SCAN's bands or a semimetal's gap on the k-mesh. They aren't statistical, and leave out the method's own error."}, "search": ["the learned potential PET-MAD, with D3's dispersion, relaxed 48 placings of 6 pairs of endings, and has a work of separation of 5.45 J/m² for this one", "Ti₅Si₃ ends, before relaxing and in one cell of its face, in Si₂, Ti₂ at 0.4 Å, Ti₂ at 0.9 Å, Ti₂Si₂ at 2.5 Å", "Ta₂GaC ends, before relaxing and in one cell of its face, in Ta, C at 1.2 Å, Ta at 2.5 Å"], "other_endings": ["in the same DFT with Ti₅Si₃ ending in Ti₂, Ti₂ at 0.5 Å, Si₂ at 0.9 Å, Si₂ at 2.3 Å, which ranks 0.15 J/m² behind: contact potential +1.58 eV and work of separation 4.88 J/m², with a bare work function of 3.64 eV for Ti₅Si₃ and Ta–Ti nearest across (its joined cell's furthest atom, of Si, moved 0.87 Å)", "in the same DFT with Ti₅Si₃ ending in Ti₂Si₂, Ti₂ at 1.6 Å, Ti₂ at 2.1 Å, Si₂ at 2.5 Å, which ranks 0.44 J/m² behind: contact potential +1.25 eV and work of separation 4.60 J/m², with a bare work function of 3.97 eV for Ti₅Si₃ and Ta–Si nearest across (its joined cell's furthest atom, of Ti, moved 0.28 Å)", "another pair of endings ties with the first, in this ranking or in the potential's alone, so its values could have come first"], "bonding": "shortest distance across 2.57 Å (Ta–Si, the film's atom first); contacts within 1.17 times their covalent radii and 0.7 Å of both atoms' shortest: Ta–Si 15.8 per nm² at 2.57–2.74 Å, Ta–Ti 21.1 per nm² at 2.69–3.27 Å", "structure": {"cell_A": [[5.104, 0.0, 0.0], [0.0, 14.88, 0.0], [0.0, 0.0, 38.4]], "symbols": "Si Si Ti Ti Ti Ti Ti Ti Si Si Ti Ti Ti Ti Si Si Si Si Ti Ti Ti Ti Ti Ti Si Si Ti Ti Ti Ti Si Si Si Si Ti Ti Ti Ti Ti Ti Si Si Ti Ti Ti Ti Si Si Si Si Ti Ti Ti Ti Ti Ti Si Si Ti Ti Ti Ti Si Si Ga Ta C Ta Ga Ta C Ta Ga Ta C Ta Ga Ta C Ta Ga Ta C Ta Ga Ta C Ta Ga Ta C Ta Ga Ta C Ta Ga Ta C Ta Ga Ta C Ta Ga Ta C Ta Ga Ta C Ta Ga Ta C Ta Ga Ta C Ta Ga Ta C Ta Ga Ta C Ta Ga Ta C Ta Ga Ta C Ta Ga Ta C Ta Ga Ta C Ta", "substrate_atoms": 64, "positions_from_the_learned_potential_A": [[3.83, 5.2, 6.55], [1.28, 2.25, 6.55], [0.0, 7.45, 6.92], [2.55, 7.45, 6.92], [1.28, 4.68, 7.39], [3.83, 2.78, 7.41], [3.83, 5.54, 9.09], [1.28, 1.9, 9.09], [3.83, 0.82, 9.05], [1.27, 6.62, 9.05], [3.83, 2.79, 10.67], [1.27, 4.65, 10.66], [0.0, 0.0, 11.19], [2.55, 0.0, 11.19], [1.28, 2.26, 11.57], [3.83, 5.18, 11.57], [3.83, 1.46, 12.96], [1.28, 5.98, 12.96], [0.01, 3.72, 13.34], [2.56, 3.72, 13.34], [1.27, 0.92, 13.87], [3.83, 6.53, 13.87], [3.83, 1.82, 15.47], [1.28, 5.62, 15.47], [3.84, 4.57, 15.45], [1.28, 2.87, 15.46], [3.89, 6.45, 17.28], [1.34, 1.0, 17.29], [0.07, 3.88, 17.52], [2.63, 3.57, 17.52], [1.45, 5.96, 17.95], [4.0, 1.49, 17.95], [3.83, 12.64, 6.55], [1.28, 9.69, 6.55], [0.0, 0.01, 6.92], [2.55, 0.01, 6.92], [1.28, 12.12, 7.39], [3.83, 10.22, 7.41], [3.83, 12.98, 9.09], [1.28, 9.34, 9.09], [3.83, 8.26, 9.05], [1.27, 14.06, 9.05], [3.83, 10.23, 10.67], [1.27, 12.09, 10.66], [0.0, 7.44, 11.19], [2.55, 7.44, 11.19], [1.28, 9.7, 11.57], [3.83, 12.62, 11.57], [3.83, 8.9, 12.96], [1.28, 13.42, 12.96], [5.09, 11.16, 13.35], [2.54, 11.16, 13.35], [1.28, 8.36, 13.86], [3.83, 13.96, 13.86], [3.82, 9.25, 15.48], [1.27, 13.06, 15.48], [3.82, 12.01, 15.46], [1.27, 10.31, 15.46], [3.68, 13.9, 17.27], [1.13, 8.42, 17.28], [5.03, 10.96, 17.52], [2.48, 11.37, 17.53], [1.01, 13.4, 17.98], [3.56, 8.93, 17.98], [0.79, 10.42, 31.85], [5.04, 11.91, 29.62], [4.19, 10.42, 28.33], [0.79, 10.42, 27.02], [5.05, 11.9, 24.82], [0.8, 10.43, 22.63], [4.21, 10.43, 21.31], [5.05, 11.95, 20.03], [0.79, 13.39, 31.85], [5.04, 0.0, 29.62], [4.19, 13.39, 28.33], [0.79, 13.4, 27.02], [5.05, 14.88, 24.82], [0.8, 13.39, 22.62], [4.21, 13.4, 21.33], [5.04, 0.01, 19.97], [3.35, 11.91, 31.85], [2.49, 13.4, 29.62], [1.64, 11.91, 28.33], [3.35, 11.91, 27.02], [2.5, 13.39, 24.82], [3.35, 11.9, 22.63], [1.66, 11.9, 21.31], [2.51, 13.39, 20.06], [0.79, 1.49, 31.85], [5.04, 2.98, 29.62], [4.19, 1.49, 28.33], [0.79, 1.49, 27.02], [5.05, 2.98, 24.82], [0.79, 1.49, 22.62], [4.18, 1.49, 21.34], [5.02, 2.93, 20.03], [3.35, 0.0, 31.85], [2.49, 1.49, 29.62], [1.64, 0.0, 28.33], [3.35, 0.0, 27.02], [2.5, 1.49, 24.82], [3.35, 0.0, 22.62], [1.64, 0.0, 21.31], [2.48, 1.5, 20.05], [0.79, 4.47, 31.85], [5.04, 5.96, 29.62], [4.19, 4.47, 28.33], [0.79, 4.47, 27.02], [5.05, 5.95, 24.82], [0.78, 4.46, 22.62], [4.19, 4.46, 21.32], [5.03, 5.95, 20.04], [3.35, 2.98, 31.85], [2.49, 4.47, 29.62], [1.64, 2.98, 28.33], [3.35, 2.98, 27.02], [2.5, 4.46, 24.82], [3.33, 2.99, 22.63], [1.64, 2.99, 21.32], [2.47, 4.52, 20.03], [0.79, 7.44, 31.85], [5.04, 8.93, 29.62], [4.19, 7.44, 28.33], [0.79, 7.44, 27.02], [5.05, 8.93, 24.82], [0.8, 7.45, 22.62], [4.19, 7.45, 21.31], [5.06, 8.94, 20.06], [3.35, 5.95, 31.85], [2.49, 7.44, 29.62], [1.64, 5.95, 28.33], [3.35, 5.96, 27.02], [2.5, 7.44, 24.82], [3.34, 5.96, 22.61], [1.63, 5.96, 21.34], [2.49, 7.44, 19.96], [3.35, 8.93, 31.85], [2.49, 10.42, 29.62], [1.64, 8.93, 28.33], [3.35, 8.93, 27.02], [2.5, 10.42, 24.82], [3.36, 8.93, 22.62], [1.66, 8.92, 21.33], [2.49, 10.38, 20.03]], "relaxed_positions_A": [[3.83, 5.2, 6.55], [1.28, 2.25, 6.55], [0.0, 7.45, 6.92], [2.55, 7.45, 6.92], [1.28, 4.68, 7.39], [3.83, 2.78, 7.41], [3.83, 5.54, 9.09], [1.28, 1.9, 9.09], [3.83, 0.82, 9.05], [1.27, 6.62, 9.05], [3.83, 2.79, 10.67], [1.27, 4.65, 10.66], [0.0, 0.0, 11.19], [2.55, 0.0, 11.19], [1.28, 2.26, 11.57], [3.83, 5.18, 11.57], [3.83, 1.46, 12.96], [1.28, 5.98, 12.96], [0.01, 3.72, 13.36], [2.56, 3.72, 13.36], [1.27, 0.93, 13.86], [3.83, 6.51, 13.86], [3.85, 1.83, 15.47], [1.3, 5.62, 15.47], [3.84, 4.57, 15.48], [1.29, 2.87, 15.48], [3.89, 6.44, 17.3], [1.34, 1.01, 17.3], [0.08, 3.88, 17.54], [2.63, 3.57, 17.54], [1.45, 5.95, 17.97], [4.01, 1.49, 17.97], [3.83, 12.64, 6.55], [1.28, 9.69, 6.55], [0.0, 0.01, 6.92], [2.55, 0.01, 6.92], [1.28, 12.12, 7.39], [3.83, 10.22, 7.41], [3.83, 12.98, 9.09], [1.28, 9.34, 9.09], [3.83, 8.26, 9.05], [1.27, 14.06, 9.05], [3.83, 10.23, 10.67], [1.27, 12.09, 10.66], [0.0, 7.44, 11.19], [2.55, 7.44, 11.19], [1.28, 9.7, 11.57], [3.83, 12.62, 11.57], [3.83, 8.9, 12.96], [1.28, 13.42, 12.96], [5.1, 11.16, 13.36], [2.55, 11.16, 13.36], [1.28, 8.37, 13.87], [3.84, 13.95, 13.87], [3.82, 9.26, 15.48], [1.26, 13.06, 15.48], [3.83, 12.0, 15.5], [1.28, 10.32, 15.5], [3.67, 13.89, 17.31], [1.12, 8.43, 17.32], [5.05, 10.95, 17.58], [2.5, 11.37, 17.58], [0.99, 13.4, 17.99], [3.54, 8.93, 17.99], [0.78, 10.42, 31.92], [5.03, 11.91, 29.69], [4.18, 10.42, 28.39], [0.78, 10.42, 27.09], [5.04, 11.91, 24.88], [0.79, 10.42, 22.66], [4.19, 10.42, 21.36], [5.03, 11.97, 20.07], [0.78, 13.4, 31.92], [5.03, 0.01, 29.69], [4.18, 13.4, 28.39], [0.78, 13.4, 27.09], [5.04, 14.88, 24.88], [0.79, 13.39, 22.66], [4.19, 13.41, 21.37], [5.02, 0.0, 20.01], [3.34, 11.91, 31.92], [2.48, 13.4, 29.69], [1.63, 11.91, 28.39], [3.34, 11.91, 27.09], [2.49, 13.39, 24.88], [3.34, 11.9, 22.66], [1.64, 11.9, 21.35], [2.49, 13.39, 20.08], [0.78, 1.49, 31.92], [5.03, 2.98, 29.69], [4.18, 1.49, 28.39], [0.78, 1.49, 27.09], [5.04, 2.98, 24.88], [0.78, 1.49, 22.66], [4.17, 1.48, 21.37], [5.01, 2.92, 20.07], [3.34, 0.0, 31.92], [2.48, 1.49, 29.69], [1.63, 0.0, 28.39], [3.34, 0.01, 27.09], [2.49, 1.49, 24.88], [3.33, 0.0, 22.65], [1.63, -0.0, 21.34], [2.46, 1.5, 20.07], [0.78, 4.47, 31.92], [5.03, 5.96, 29.69], [4.18, 4.47, 28.39], [0.78, 4.47, 27.09], [5.04, 5.95, 24.88], [0.78, 4.46, 22.66], [4.17, 4.46, 21.35], [5.02, 5.94, 20.07], [3.34, 2.98, 31.92], [2.48, 4.47, 29.69], [1.63, 2.98, 28.39], [3.34, 2.98, 27.09], [2.49, 4.47, 24.88], [3.33, 2.99, 22.66], [1.62, 2.99, 21.35], [2.45, 4.52, 20.07], [0.78, 7.44, 31.92], [5.03, 8.93, 29.69], [4.18, 7.44, 28.39], [0.78, 7.45, 27.09], [5.04, 8.93, 24.88], [0.78, 7.44, 22.65], [4.18, 7.45, 21.34], [5.04, 8.94, 20.08], [3.34, 5.96, 31.92], [2.48, 7.45, 29.69], [1.63, 5.96, 28.39], [3.34, 5.96, 27.09], [2.49, 7.44, 24.88], [3.33, 5.96, 22.65], [1.62, 5.97, 21.37], [2.47, 7.44, 20.01], [3.34, 8.93, 31.92], [2.48, 10.42, 29.69], [1.63, 8.93, 28.39], [3.34, 8.93, 27.09], [2.49, 10.42, 24.88], [3.34, 8.93, 22.66], [1.64, 8.92, 21.37], [2.48, 10.36, 20.07]], "largest_force_eV_per_A": 0.017}, "run_times": ["structure search with the learned potential PET-MAD and D3 (144 atoms): 251 s on 16 vCPUs (AMD EPYC).", "r²SCAN+rVV10 relaxation of a slab in our DFT code, 7 runs (64 to 144 atoms): 69 to 681 s each on 16 vCPUs (AMD EPYC, Intel Xeon).", "r²SCAN+rVV10 single point of a slab in our DFT code, 7 runs (64 to 144 atoms): 21 to 357 s each on 16 vCPUs (AMD EPYC, Intel Xeon)."]}